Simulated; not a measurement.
{"formula": "Y5In3", "space_group": "I4/mcm", "property": "a calculation that gave no result", "of": {"calculation": "magnetocrystalline anisotropy", "settings": {"functional": "r2SCAN", "self-consistent": false}}, "method": {"name": "magnetocrystalline anisotropy, for the crystal as relaxed in r²SCAN", "program": "dft"}, "caution": "The crystal's structure or ground state is in some doubt; see the notes after the results.", "structure": {"cell": {"a": 12.181, "c": 6.164}, "sites": [["Y", "4b", 0, 0.5, 0.25], ["Y", "16k", 0.0828, 0.217, 0], ["In", "4a", 0, 0, 0.25], ["In", "8h", 0.1598, 0.6598, 0]], "relaxed_in": "r²SCAN", "starting_structure": "a calculated one from the Open Quantum Materials Database"}, "ground_state": {"method": "r²SCAN", "program": "dft", "energy_above_hull_meV_per_atom": 0, "magnetic_order": "ferromagnetic", "kind_of_order_is_decided_in_this_method": false}, "notes_on_the_results": {"notes": ["The anisotropy is not settled, since the spins' response to spin–orbit coupling could not be solved.", "The remaining notes are on the crystal's structure and ground state.", "The magnetic order is undecided, since a rougher run with opposed spins, which are slight within the atomic spheres, ended near or below parallel spins and wasn't followed up. DFT often gives a metal weak moments that the real one lacks, so this one's may not be real."]}, "run_times": {"this_calculation": ["r²SCAN single point with force-theorem magnetic anisotropy, stopped by an error, 2 runs (16 atoms, 81 k-points, spin-polarised): 45 s to 3.5 min each on 16 vCPUs."]}}